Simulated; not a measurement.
{"formula": "YAlF6", "space_group": "Fm-3m", "property": "band gap under pressure", "method": {"name": "r²SCAN, from cells of slightly less and more volume with the shape and atoms relaxed, at 0 K", "program": "dft", "known_error": "In our tests of r²SCAN on nine mostly stiff crystals without moments, the gap's dE/d ln V was on average 1.0 eV from the measured one and its dE/dP 7 meV per GPa, though a soft crystal's error per GPa can be many times that."}, "notes": ["The remaining notes are on the crystal's structure and ground state.", "The gap of a halide in r²SCAN is typically 25 to 35% too narrow, by our tests."], "structure": {"cell": {"a": 7.949}, "sites": [["Y", "4a", 0, 0, 0], ["Al", "4b", 0.5, 0.5, 0.5], ["F", "24e", 0.273, 0, 0]], "relaxed_in": "r²SCAN", "starting_structure": "a calculated one from the Alexandria database"}, "values": {"gap_slope_with_pressure_meV_per_GPa": 33.7, "gap_slope_with_log_volume_eV": -3.38, "least_direct_gap_slope_with_log_volume_eV": -3.38, "hydrostatic_bulk_modulus_GPa": 100}, "ground_state": {"method": "r²SCAN", "program": "dft", "energy_above_hull_meV_per_atom": 43, "band_gap_eV": 8.17, "magnetic_order": "none"}, "notes_on_the_results": {"notes": ["With 2% less and more volume (steps of 0.02 in ln V), and the shape and atoms relaxed, the pressure changes by +2.09 and −1.92 GPa, which is a bulk modulus of 100 GPa.", "The r²SCAN gap changes by +66 meV when squeezed and by −69 meV when stretched, so dE/d ln V is −3.38 eV and dE/dP is 33.7 meV per GPa.", "The gap stays direct, so the least direct gap has nearly the same slope."]}, "run_times": {"this_property": ["r²SCAN relaxation in a fixed cell, 3 runs (8 atoms, 7×7×7 k-mesh): from 8 s (2 steps) to 11 s (3 steps) on 4 vCPUs (AMD EPYC), summing to 29 s.", "r²SCAN single point with band energies, 3 runs (8 atoms, 4×4×4 k-mesh): from 5 s (bands at 20 k-points) to 6 s (bands at 22 k-points) on 4 vCPUs (AMD EPYC), summing to 16 s.", "Together these used 3.0 vCPU-minutes."]}}